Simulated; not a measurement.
{"formula": "NiAlAtO6", "space_group": "P4_2nm", "property": "magnetic ordering temperature, exchange couplings and magnons", "method": {"name": "r²SCAN+U (U = 2.4 eV on Ni) fit to collinear orders' energies, with a classical Monte Carlo", "program": "The DFT code and UppASD 6.0.2", "known_error": "On oxides and fluorides with a U it was mostly too low, and came within a quarter of the measured ordering temperature for 7 of 9 in our first test but only 1 of 11 in a second, where it gave 0.1 to 2 times the measured one, and it was far too high for a ferromagnetic iodide."}, "notes": ["These values belong to the calculated collinear order, which may well not be the real one, and another order would have others.", "The couplings are from the energies of collinear orders, with the relaxed crystal held. 14 runs were made, in cells of up to 36 atoms. The k-meshes have 50 to 100 points.", "The model leaves out anisotropy, which can hold a collinear order against a small gain.", "The Curie–Weiss temperature is much rougher than an ordering temperature, and can have the wrong sign where couplings compete.", "A coupling's neighbours are the number of such pairs that an atom of its first site has, on average.", "With the same couplings, quantum spins S would have mean-field and Curie–Weiss temperatures (S + 1)/S times as large as these classical ones.", "With a U the couplings and magnons may still be too strong. Classical spins order too low, which can hide that in the temperature.", "The values leave out spin–orbit coupling.", "The remaining notes are on the crystal's structure and ground state.", "Nearly all the compounds of At from which the hull is built are copies of like elements' compounds, so a missing competing phase is likelier than usual.", "Spin–orbit coupling, left out unless a result names it, is strong in At. In our r²SCAN tests it raised four astatides' formation energies by 0.2 eV per At atom, lowered KAtF₄'s by as much, and narrowed the astatides' gaps by up to 0.9 eV.", "In our tests on oxides of divalent Mn or Ni, the gap in r²SCAN with a U was mostly too narrow, by up to 1.8 eV.", "r²SCAN+U can choose the wrong magnetic order, or give one to a crystal that really has none."], "caution": "Some of these results are doubtful; see the notes after them.", "structure": {"cell": {"a": 4.611, "c": 9.096}, "sites": [["Ni", "2a", 0, 0, 0], ["Al", "2a", 0, 0, 0.3305], ["At", "2a", 0, 0, 0.6668], ["O", "4c", 0.1909, 0.1909, 0.4928], ["O", "4c", 0.2046, 0.2046, 0.8319], ["O", "4c", 0.1911, 0.1911, 0.174]], "relaxed_in": "r²SCAN+U (U = 2.4 eV on Ni)", "starting_structure": "a guess, made by putting other elements into another crystal's structure, with its cell estimated from like compounds, by learned potentials and a fit to DFT's volumes"}, "values": {"neel_temperature_K": null, "mean_field_temperature_K": null, "curie_weiss_temperature_K": -49, "model_keeps_the_order": false, "magnon_bandwidth_meV": null, "mean_spins_with_what_they_induce_μB": {"Ni": 2.0}, "chief_couplings": [{"pair": "Ni–Ni", "distance_Å": 4.61, "neighbours": 4, "spins": "half opposed", "J_meV": -0.32}, {"pair": "Ni–Ni", "distance_Å": 5.6, "neighbours": 4, "spins": "half opposed", "J_meV": 0.9}, {"pair": "Ni–Ni", "distance_Å": 5.6, "neighbours": 4, "spins": "half opposed", "J_meV": 0.6}, {"pair": "Ni–Ni", "distance_Å": 6.52, "neighbours": 2, "spins": "opposed", "J_meV": -8.6}]}, "ground_state": {"method": "r²SCAN+U", "program": "dft", "energy_above_hull_meV_per_atom": 95, "magnetic_order": "antiferromagnetic"}, "notes_on_the_results": {"notes": ["They are fitted to E = −Σ J e·e over pairs of unit vectors, so a positive J favours parallel spins. There are 5 couplings, out to 9.1 Å, which take in those of longer bonds. Of the couplings, 1 is too small to tell from none, and taken as none. The fit has no separate term for 3 bonds within that reach, the shortest at 6.52 Å, so their couplings are either missing or taken in by others. The fit misses the energies by 0.04 meV per spin, where those energies span 21 meV per spin.", "All of one atom's couplings add up to: Ni +17.2 meV. In such a sum each counts as positive where it favours this order. In the model, parallel spins lie 15 meV per spin above this order, with the structure held.", "Cooled in UppASD, the model ends in a spiral or canted state, 0.13 meV per spin below this order. That gain is 1.4% of the cooled state's energy. In that state the Ni–Ni pairs at 5.60 Å that are opposed in this order have a mean cosine of +0.08, and the Ni–Ni pairs at 5.60 Å that are parallel in this order have a mean cosine of +0.08.", "In a classical Monte Carlo (UppASD) the cooled state orders at 7.3 K, against 67 K in mean field. Since that state isn't the collinear order that was calculated, neither of its temperatures is given as a value. In one direction its order has next to no stiffness, since its layers or chains are hardly coupled or since couplings cancel, and a lone layer or chain of such spins never quite orders. So the Monte Carlo's figure is only an estimate: the temperature at which the order spreads across the finite sample that was simulated, or across one of its layers. Whether and where the real crystal orders would depend on its anisotropy and on quantum fluctuations, which are left out.", "The remaining notes are on the crystal's structure and ground state.", "The ground state's band edges weren't searched for again with spin–orbit coupling, so its gap with that may be too wide."]}, "run_times": {"this_property": ["r²SCAN+U single point, 12 runs (36 atoms, spin-polarised): from 34 s (75 k-points) to 2.7 min (50 k-points) on 16 vCPUs, summing to 22 min.", "r²SCAN+U single point, 2 runs (18 atoms, 100 k-points, spin-polarised): 81 s to 1.9 min each on 4 vCPUs (Intel Xeon).", "UppASD, classical Heisenberg Monte Carlo temperature scan with the model's ground state (4 spins and 28 couplings per cell, supercells of some thousands of spins): 39 s on 16 vCPUs (Intel Xeon).", "Together these used 6.3 vCPU-hours."]}}